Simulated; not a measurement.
{"formula": "Ca12Zn6Sn", "space_group": "Im-3", "property": "orbital make-up of the electronic states", "method": {"name": "r²SCAN, with Löwdin's projections of the states", "program": "our DFT code", "known_error": "In our tests on 61 crystals, our DFT code and VASP agreed within 0.05 eV on a centre and 1 point on a share nine times in ten, but another choice of orbitals often changes a share by 10 to 60% of itself, and typically moves a centre by 0.1 eV, or by 0.3 for an early metal's d and 0.7 for a metal's p."}, "notes": ["Our DFT code projects the states on free atoms' orbitals, made orthogonal by Löwdin's method, and our own script averages over energy, so counts and shares are approximate.", "A shell's centre is the mean energy of the middle 80% of its filled states, over all its element's atoms, and its marks are the means around their 10% and 90% points. Its count includes its share of the bonds, so a formally empty shell has one too.", "In our tests against measurement (in arXiv:1505.05245 and arXiv:2007.11150), r²SCAN put the d states of Zn and Cd 1.6 to 3.2 eV too high.", "Energies are from the Fermi level, and states are counted down to −17 eV. A shell may have gaps between its marks, so its centre is a mean and needn't be a level. Weight in a distant band can pull a mark far out, and the centre too.", "Densities of states are of both spins, and are converged to about 5%, except beside narrow peaks and in dips. Those at the Fermi level are averaged over about 0.1 eV, so beside a steep edge they take in its tail.", "The rest of the states lies in shells that aren't named, such as most elements' outer s, or in no orbital, as between the atoms. Most metals' empty p shells aren't projected on, so their neighbours' counts and shares take in part of that weight.", "The empty d shell of Ca is projected on for the shares, and not for the counts.", "The d shell of Ca is wide enough to take in part of the neighbours' states, so its weight at the Fermi level can be too high.", "These states are calculated without spin–orbit coupling, which would split Sn 5p."], "structure": {"cell": {"a": 10.432}, "sites": [["Ca", "24g", 0, 0.1859, 0.2913], ["Zn", "12e", 0.1197, 0, 0.5], ["Sn", "2a", 0, 0, 0]], "relaxed_in": "r²SCAN", "starting_structure": "a calculated one from the Alexandria database"}, "values": {"filled_shells": {"Zn 3d": {"electrons_per_atom": 10.0, "centre_eV": -7.39, "lower_mark_eV": -7.7, "upper_mark_eV": -7.2}, "Sn 5s": {"electrons_per_atom": 1.8, "centre_eV": -7.08, "lower_mark_eV": -7.3, "upper_mark_eV": -4.3}, "Sn 5p": {"electrons_per_atom": 4.5, "centre_eV": -1.72, "lower_mark_eV": -2.6, "upper_mark_eV": -0.7}}, "states_at_the_fermi_level_per_eV_per_atom": 0.51, "mean_states_per_eV_per_atom_in_ranges_from_the_fermi_level": {"−1.5 to 0 eV": 0.6, "−0.3 to 0 eV": 0.4, "0 to 0.3 eV": 0.93, "0 to 1.5 eV": 0.91}, "shares_at_the_fermi_level_percent": {"Ca 3d": 63, "Sn 5p": 1, "the rest": 35}, "states_at_the_fermi_level_per_eV_per_atom_of_its_element": {"Ca 3d": 0.51, "Zn 3d": 0.005, "Sn 5s": 0.004, "Sn 5p": 0.14}}, "ground_state": {"method": "r²SCAN", "program": "our DFT code", "energy_above_hull_meV_per_atom": 22, "magnetic_order": "none"}, "notes_on_the_results": {"notes": ["Within 1.5 eV of the Fermi level the density of states, per eV and atom and averaged over about 0.1 eV, is highest (1.52) at +1.25 eV. Within 1.5 eV of the Fermi level it is lowest (0.32) at the lower end of that range."]}, "run_times": {"this_property": ["Our DFT code, r²SCAN single point with density of states, 2 runs (19 atoms, 5×5×5 k-mesh, 9×9×9 k-mesh for the density of states): 24 to 29 s each on 16 vCPUs (AMD EPYC).", "Of these, the runs added for the analysis of the shells (methods run: r²SCAN) used 6.4 vCPU-minutes.", "Of these, the runs added for the analysis of the Fermi level (methods run: r²SCAN) used 7.7 vCPU-minutes.", "A calculation may also rest on runs that weren't added for it."]}}